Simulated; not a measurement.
{"formula": "CeC2", "space_group": "I4/mmm", "property": "relaxed structure and ground state", "method": {"name": "HSEsol", "program": "dft", "in_general": "The crystal is relaxed with density functional theory in a plane-wave PAW code, using HSEsol, a hybrid of PBEsol with a quarter of exact exchange at short range, with spin. DFT starts from a learned potential's guess (PET-MAD or PET-OMat) where that lies near the starting structure, and from the starting structure too where the guess goes far. A few collinear magnetic orders are tried wherever a moment survives, and the relaxation keeps the starting symmetry unless such an order lowers it. All this is at 0 K, for perfectly ordered crystals, without zero-point energy, spin–orbit coupling, a Hubbard U or long-range dispersion forces. Here r²SCAN relaxes each crystal first and searches its magnetic orders. HSEsol then relaxes it again on a coarser k-mesh, and its energy is corrected to the usual mesh by the change that r²SCAN shows between the two. In HSE06, where we tested it, that leaves an error of about 2 meV per atom in an insulator, and up to 20 in a metal. Where both functionals give a crystal no moments and a gap of over 0.15 eV, and r²SCAN shows that the coarser mesh displaces its structure, that is corrected in the same way.", "caveats": ["Elemental Ce has several states of the f electrons in HSEsol, and we haven't checked that the lowest is found. So a formation energy is less sure than usual.", "HSEsol keeps HSE06's screening length, which HSE06's authors chose partly by its agreement with 13 solids' measured band gaps."]}, "notes": ["Ce's 4f electrons are in the valence. Functionals often place such levels poorly, and we haven't tested HSEsol on them.", "HSEsol began from r²SCAN's result, and ran on a coarser k-mesh. Its energy is corrected to the usual mesh by the change that r²SCAN shows between the two, which in a metal leaves it uncertain by 5 to 20 meV per atom.", "Elemental Ce has several states of the f electrons in HSEsol, and we haven't checked that the lowest is found. So a formation energy is less sure than usual."], "values": {"volume_Å3_per_atom": 15.74, "density_g_per_cm3": 5.77, "formation_energy_eV_per_atom": -0.234, "band_gap_eV": 0.0, "magnetic_order": "antiferromagnetic", "net_spin_moment_μB_per_formula_unit": 0.0, "largest_atomic_spin_moment_μB": 0.93}, "structure": {"cell": {"a": 3.832, "c": 6.432}, "sites": [["Ce", "2a", 0, 0, 0], ["C", "4e", 0, 0, 0.4002]], "relaxed_in": "HSEsol", "starting_structure": "a measured one from the Crystallography Open Database", "before_relaxation": {"space_group": "I4/mmm", "cell": {"a": 3.875, "c": 6.477}, "sites": [["Ce", "2a", 0, 0, 0], ["C", "4e", 0, 0, 0.4011]]}}, "measured": ["Measured at an unlisted temperature: a = 3.875 Å and c = 6.477 Å (Atoji, Journal of Chemical Physics 46, 1891, 1967; COD 1528322). The relaxed volume is 2.9% smaller. In the measured cell, the relaxed fractional coordinates put every atom within 0.01 Å of its measured place."], "notes_on_the_results": {"notes": ["Relaxed CeC₂: space group I4/mmm, 3 atoms in the primitive cell, 15.74 Å³ per atom, 5.77 g/cm³", "Neighbours: Ce has 10 C (2 at 2.57 and 8 at 2.78 Å) and 4 Ce at 3.83 Å. C has 1 C at 1.28 Å and 5 Ce (1 at 2.57 and 4 at 2.78 Å).", "Formation energy: −0.234 eV per atom, from fcc Ce (space group Fm-3m, ferromagnetic in the lowest state that our search found in HSEsol) and graphite (space group P6_3/mmc).", "Magnetism: undecided, since HSEsol can't rank its best parallel and opposed orders. The results here are for the one that is antiferromagnetic, with no net moment. Spins are parallel out to 3.83 Å, and opposed in all of the Ce–Ce pairs at 4.21 Å and in none at 5.42 Å. The spins form alternating (001) layers, 3.2 Å apart. The moments within atomic spheres, whose radii are about 0.4 of each atom's shortest bond and so grow with it, are Ce ±0.93 μB. r²SCAN searched the magnetic orders from nine collinear starts, and its best with opposed spins was then relaxed in HSEsol, as were parallel spins. In HSEsol it lies 5.6 meV per Ce below them, give or take 60 on these k-meshes, which is too little to rank them. The order that can't be ranked against this one has a net moment. In r²SCAN itself, the best order with opposed spins lies 9.1 meV per Ce below parallel spins.", "The d or f electrons can settle in several states. Started with a U on them, they end 79 meV per atom lower than from the usual start, before HSEsol moves any atom, and that state is given. The U itself isn't in the result.", "r²SCAN had relaxed the crystal to 15.49 Å³ per atom.", "Band gap (HSEsol): none, so it is a metal."]}, "run_times": {"this_calculation": ["r²SCAN single point, 17 runs: from 7 s (3 atoms, 9×9×9 k-mesh, light settings) to 2.0 min (12 atoms, 216 k-points, spin-polarised, light settings) on 4 vCPUs (Intel Xeon), summing to 11 min.", "r²SCAN single point (6 atoms, 2,304 k-points, spin-polarised): 15 s on 16 vCPUs (AMD EPYC).", "r²SCAN relaxation (3 atoms, 800 k-points, spin-polarised, 6 steps): 66 s on 4 vCPUs (Intel Xeon).", "r²SCAN relaxation, 5 runs (spin-polarised): from 16 s (6 atoms, 384 k-points, 5 steps) to 67 s (3 atoms, 17×17×17 k-mesh, 8 steps) on 16 vCPUs, summing to 4.0 min.", "HSEsol single point, 4 runs (spin-polarised): from 30 s (3 atoms, 8×8×8 k-mesh) to 71 s (6 atoms, 256 k-points) on 16 vCPUs, summing to 3.6 min.", "PBEsol+U single point, 4 runs (spin-polarised): from 2 s to 6 s (both of those: 6 atoms, 32 k-points) on 4 vCPUs, summing to 16 s.", "PBEsol+U search for the lowest filling of the orbitals, 2 runs (spin-polarised, light settings): 4 s (3 atoms, 75 k-points) and 29 s (6 atoms, 32 k-points) on 4 vCPUs (Intel Xeon).", "HSEsol relaxation, 2 runs (spin-polarised, 5 steps): 2.4 min (3 atoms, 8×8×8 k-mesh) and 3.0 min (6 atoms, 256 k-points) on 16 vCPUs (AMD EPYC).", "Together these used 4.4 vCPU-hours."]}}